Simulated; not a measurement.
{"formula": "C11H14ClNOS", "space_group": "P2_1", "property": "band gap", "method": {"name": "HSE06, without phonons or spin–orbit coupling, but for the values that name the coupling", "program": "dft", "known_error": ""}, "notes": ["Coordinates of k are in the reciprocal axes of the conventional cell."], "structure": {"cell": {"a": 5.308, "b": 9.87, "c": 11.183, "beta": 101.49}, "sites": [["C", "2a", 0.0371, -0.02, 0.0736], ["C", "2a", 0.1493, 0.9229, 0.3993], ["C", "2a", 0.1629, 0.1814, 0.3976], ["C", "2a", 0.2045, 0.5, 0.0123], ["C", "2a", 0.3075, 0.0493, 0.391], ["C", "2a", 0.3399, 0.0367, 0.8205], ["C", "2a", 0.2985, 0.3979, 0.096], ["C", "2a", 0.3438, 0.6209, 0.014], ["C", "2a", 0.43, 0.1403, 0.9023], ["C", "2a", 0.4722, 0.9152, 0.8207], ["C", "2a", 0.4439, 0.547, 0.5135], ["H", "2a", -0.0254, 0.1799, 0.3371], ["H", "2a", 0.0342, 0.424, 0.6653], ["H", "2a", 0.1423, 0.8855, 0.0674], ["H", "2a", 0.1112, 0.9161, 0.4917], ["H", "2a", 0.1389, 0.1968, 0.4915], ["H", "2a", 0.2565, 0.8329, 0.3823], ["H", "2a", 0.1916, 0.3042, 0.0969], ["H", "2a", 0.2698, 0.2682, 0.3726], ["H", "2a", 0.2717, 0.6997, 0.9486], ["H", "2a", 0.3266, 0.2351, 0.8977], ["H", "2a", 0.3979, 0.8359, 0.7564], ["H", "2a", 0.3236, 0.635, 0.5215], ["H", "2a", 0.3334, 0.4554, 0.5211], ["H", "2a", 0.508, 0.0492, 0.5772], ["O", "2a", 0.5159, 0.9064, 0.2284], ["N", "2a", 0.1252, 0.0699, 0.154], ["S", "2a", 0.4163, 0.045, 0.2419], ["Cl", "2a", 0.0566, 0.0613, 0.7152]], "relaxed_in": "r²SCAN+rVV10", "starting_structure": "a measured one from the Crystallography Open Database"}, "values": {"band_gap_eV": 3.5, "gap_type": "indirect", "valence_top_at": "zone-boundary point k = (0, 0, 0.5)", "conduction_bottom_at": "zone-boundary point k = (0.5, 0, −0.5)", "least_direct_gap_eV": 3.61, "least_direct_gap_at": "zone-boundary point k = (0.5, 0, −0.5)", "band_gap_with_spin_orbit_eV": 3.5}, "ground_state": {"method": "r²SCAN+rVV10", "program": "dft", "energy_above_hull_meV_per_atom": 220, "band_gap_eV": 2.67, "magnetic_order": "none"}, "notes_on_the_results": {"notes": ["Spin–orbit coupling doesn't change the gap in r²SCAN on this structure, and so is taken not to change HSE06's.", "The remaining notes are on the crystal's structure and ground state.", "Its volume ends 10% smaller than in the measured structure from which it began. The calculation leaves out thermal and zero-point expansion."]}, "run_times": {"this_property": ["HSE06 single point with band energies (58 atoms, 20 k-points, bands at 6 k-points): 44 s on 32 vCPUs (Intel Xeon).", "r²SCAN single point, 2 runs (58 atoms): 9 s (20 k-points) and 16 s (72 k-points) on 16 vCPUs.", "r²SCAN single point with band energies, 2 runs (58 atoms, 20 k-points): 12 s (bands at 10 k-points) and 26 s (bands at 55 k-points) on 16 vCPUs (AMD EPYC).", "r²SCAN+SOC single point with band energies (58 atoms, 20 k-points, with a search for the band edges over many further k-points): 1.9 min on 16 vCPUs (AMD EPYC).", "Together these used 70 vCPU-minutes.", "Of these, the runs added for a study of the band edges with spin–orbit coupling (methods run: r²SCAN, r²SCAN+SOC) used 46 vCPU-minutes.", "A calculation may also rest on runs that weren't added for it."]}}